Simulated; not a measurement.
{"formula": "Ba2CaBi2", "space_group": "P-3m1", "property": "effective masses", "method": {"name": "r²SCAN+rVV10 without spin–orbit coupling or phonons, as the bare bands' conductivity masses, averaged over each edge's carriers at 300 K", "program": "The DFT code and BoltzTraP2 26.3.1", "known_error": "Without spin–orbit coupling, masses in compounds of Tl, Pb, Bi, Po or At can be far off, and in our tests on two lead chalcogenides were about four times the measured ones or more."}, "notes": ["A carrier's mass is the harmonic mean over directions.", "The distance to the next band is the least at one k-point, among the states within 0.1 eV of the edge.", "Spin–orbit coupling on its heavy atoms can change the masses markedly.", "The remaining notes are on the crystal's structure and ground state.", "The ground state's two gaps alone don't show whether spin–orbit coupling has inverted the bands.", "Without spin–orbit coupling, the gap in r²SCAN+rVV10 of a compound of Pb, Bi or Po can be far wider than the real one, as it is in PbTe and Bi₂Te₃.", "With spin–orbit coupling a gap in r²SCAN+rVV10 is usually too narrow, unless the bands are inverted, so it needn't be nearer the real one than the gap without."], "caution": "Some of these results are doubtful; see the notes after them.", "structure": {"cell": {"a": 5.754, "c": 7.41}, "sites": [["Ba", "2d", "1/3", "2/3", 0.3035], ["Ca", "1a", 0, 0, 0], ["Bi", "2d", "1/3", "2/3", 0.8038]], "relaxed_in": "r²SCAN+rVV10", "starting_structure": "a guess, made by putting other elements into another crystal's structure, and relaxing or resizing it with learned potentials"}, "values": {"electron_mass_mₑ": 0.19, "electron_masses_by_direction_mₑ": {"in the ab plane": 0.19, "along c": 0.18}, "electron_density_of_states_mass_mₑ": 0.18, "effective_density_of_conduction_states_at_300_K_per_cm3": 1.9e+18, "conduction_bottom_at": "Γ", "distance_to_the_next_conduction_band_eV": 0.65, "hole_mass_mₑ": 0.33, "hole_masses_by_direction_mₑ": {"in the ab plane": 2.0, "along c": 0.12}, "hole_density_of_states_mass_mₑ": 0.8, "effective_density_of_valence_states_at_300_K_per_cm3": 1.8e+19, "valence_top_at": "Γ", "distance_to_the_next_valence_band_eV": 1.03}, "ground_state": {"method": "r²SCAN+rVV10", "program": "dft", "energy_above_hull_meV_per_atom": 112, "magnetic_order": "none"}, "notes_on_the_results": {"notes": ["Spin–orbit coupling may invert these bands, which would make these masses false.", "The remaining notes are on the crystal's structure and ground state.", "Another structure of this formula, one from Alexandria in space group Cmc2_1, lies 111 meV per atom below the crystal."]}, "run_times": {"this_property": ["r²SCAN+rVV10 single point with band energies (5 atoms, 144 k-points, bands at 38 k-points): 18 s on 4 vCPUs (Intel Xeon).", "r²SCAN+rVV10 single point with band energies, 5 runs (5 atoms, 144 k-points): from 5 s (bands at 196 k-points) to 6 s (bands at 320 k-points) on 16 vCPUs, summing to 28 s.", "BoltzTraP2, band interpolation and Boltzmann transport (5 atoms, 2 bands, 556 irreducible k-points): 13 s on 4 vCPUs (AMD EPYC).", "Together these used 9.5 vCPU-minutes."]}}